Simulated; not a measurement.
{"formula": "Bi3ScMo2O12", "space_group": "C2/c", "property": "effective masses", "method": {"name": "r²SCAN without spin–orbit coupling or phonons, as the bare bands' conductivity masses, averaged over each edge's carriers at 300 K", "program": "The DFT code and BoltzTraP2 26.3.1"}, "notes": ["A carrier's mass is the harmonic mean over directions.", "The distance to the next band is the least at one k-point, among the states within 0.1 eV of the edge.", "Spin–orbit coupling on its heavy atoms can change the masses markedly.", "Coordinates of k are in the reciprocal axes of the conventional cell.", "The remaining notes are on the crystal's structure and ground state.", "With spin–orbit coupling a gap in r²SCAN is usually too narrow, so it needn't be nearer the real one than the gap without."], "caution": "Some of these results are doubtful; see the notes after them.", "values": {"electron_mass_mₑ": 3.5, "electron_masses_by_direction_mₑ": {"at 2° from c": 1.5, "at 2° from the normal to the bc plane": 9.9, "along b": 12}, "electron_density_of_states_mass_mₑ": 6.3, "effective_density_of_conduction_states_at_300_K_per_cm3": 4e+20, "conduction_bottom_at": "near k = (0.33, 0, −0.45)", "distance_to_the_next_conduction_band_eV": 0.0, "hole_mass_mₑ": 2.3, "hole_masses_by_direction_mₑ": {"at 5° from the normal to the ab plane": 1.2, "at 5° from a": 2.6, "along b": 7.5}, "hole_density_of_states_mass_mₑ": 3.5, "effective_density_of_valence_states_at_300_K_per_cm3": 1.7e+20, "valence_top_at": "near k = (1.17, 0, −0.43)", "distance_to_the_next_valence_band_eV": 0.0}, "structure": {"cell": {"a": 17.03, "b": 11.61, "c": 5.316, "beta": 104.54}, "sites": [["Bi", "4e", 0, 0.1621, 0.25], ["Bi", "8f", 0.1542, 0.3823, 0.4339], ["Sc", "4e", 0, 0.5897, 0.25], ["Mo", "8f", 0.1695, 0.1271, 0.9302], ["O", "8f", 0.0487, 0.2945, 0.53], ["O", "8f", 0.0822, 0.4764, 0.0843], ["O", "8f", 0.097, 0.0422, 0.7222], ["O", "8f", 0.1174, 0.2145, 0.1233], ["O", "8f", 0.216, 0.2129, 0.7356], ["O", "8f", 0.2488, 0.0451, 0.1346]], "relaxed_in": "r²SCAN", "starting_structure": "a calculated one from the Materials Project"}, "ground_state": {"method": "r²SCAN", "program": "dft", "energy_above_hull_meV_per_atom": 0, "magnetic_order": "none"}, "notes_on_the_results": {"notes": ["The remaining notes are on the crystal's structure and ground state.", "The ground state's band edges weren't searched for again with spin–orbit coupling, so its gap with that may be too wide.", "Without spin–orbit coupling, a wide gap in r²SCAN of an oxide of Bi is typically within about 10% of the measured edge of absorption."], "on_the_method": {"known_error": "We have no test on bands as narrow as its electrons', whose masses depend strongly on the functional, and whose real carriers often hop as small polarons."}}, "run_times": {"this_property": ["r²SCAN single point with band energies, 7 runs (36 atoms, 24 k-points): from 10 s (bands at 2 k-points) to 98 s (bands at 320 k-points) on 16 vCPUs (AMD EPYC), summing to 6.8 min.", "BoltzTraP2, band interpolation and Boltzmann transport (36 atoms, 9 bands, 774 irreducible k-points): 20 s on 4 vCPUs (AMD EPYC).", "Together these used 1.8 vCPU-hours."]}}